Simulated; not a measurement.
{"formula": "AgCuZnSiTe4", "space_group": "I-4", "property": "point defect", "of": {"defect": "Al on Si's site"}, "method": {"name": "DD-RSH-CAM supercell at one k-point, with the atoms held where r²SCAN+rVV10 left them after a search in PBEsol, and corrected for its size", "program": "VASP 6.6.1, with our DFT code for the band gap and the permittivities, and pydefect 0.10.1 for the correction", "known_error": "Four deep acceptors' levels were 0.4 to 1.2 eV deeper than measured."}, "notes": ["Those differ slightly, which adds to the error of any difference between the runs, and can by itself fail a check.", "Charges from +1 to −1 were calculated, in a supercell of 48 atoms whose images lie 11.3 Å apart. There, at one mean-value k-point, away from Γ, VASP relaxed eight defect structures with PBEsol, and then, with r²SCAN+rVV10, the best at each charge that the defect held. A relaxation stops, often at its first step in the second functional, once it is predicted to gain under 4 meV more in the first or 8 meV in the second, and that gain is counted. One that runs out of steps may have up to 50 meV left. The size correction (after Kumagai and Oba) uses a static permittivity of 11.1 to 11.9 by axis, from our DFT code's perturbation theory with r²SCAN. That functional gives this crystal a direct gap of only 0.48 eV, so the permittivity is a rough one, from a coarse k-mesh that avoids the points of high symmetry.", "Only the nearest neighbours are listed, so longer bonds may be left out.", "A shallow level's depth isn't the hybrid's own, since the model takes its mass and permittivity from the study in r²SCAN.", "The remaining notes are on the crystal's structure and ground state.", "The ground state's two gaps alone don't show whether spin–orbit coupling has inverted the bands.", "r²SCAN+rVV10 puts Cu's and Ag's filled d levels too high, so such a compound's gap is typically 0.6 to 1.1 eV too narrow, and can close.", "With spin–orbit coupling a gap in r²SCAN+rVV10 is usually too narrow, unless the bands are inverted, so it needn't be nearer the real one than the gap without."], "values": {"host_band_gap_eV": 1.17, "stable_charges": [0, -1], "transition_levels": [{"charges": "0/-1", "above_valence_band_eV": 0.04, "below_conduction_band_eV": 1.13, "kind": "shallow acceptor"}]}, "structure": {"cell": {"a": 6.038, "c": 12.176}, "sites": [["Ag", "2a", 0, 0, 0], ["Cu", "2b", 0, 0, 0.5], ["Zn", "2c", 0, 0.5, 0.25], ["Si", "2d", 0, 0.5, 0.75], ["Te", "8g", 0.228, 0.2461, 0.6266]], "relaxed_in": "r²SCAN+rVV10", "starting_structure": "a calculated one from the Open Quantum Materials Database"}, "ground_state": {"method": "r²SCAN+rVV10", "program": "our DFT code", "energy_above_hull_meV_per_atom": 28, "magnetic_order": "none"}, "notes_on_the_results": {"notes": ["VASP then ran DD-RSH-CAM on two of the defect's structures and on the perfect cell, with the atoms held. Those are the states that were stable in r²SCAN or might become so, and the hybrid hasn't tested any other charge. The valence-band top is the perfect cell's highest level, moved by r²SCAN's step from its k-point to the true top, and the gap of 1.2 eV is DD-RSH-CAM's by our DFT code. These values leave out spin–orbit coupling, which narrows the ground state's gap by 0.17 eV. DD-RSH-CAM's share of exact exchange falls from 100% at short range to 9% at long range, which is the inverse of the crystal's electronic permittivity, and is half way between at 0.4 Å. In our tests DD-RSH-CAM gives Cu₂O its measured gap, but makes those of CuCl, CuBr and CuI 0.5 to 0.8 eV too wide.", "As the Fermi level rises through the gap, the defect's charge goes from 0 to −1. (0/−1) is shallow: no deeper state of its hole was found, and a hydrogen-like model with a calculated band mass of 0.4 free-electron masses binds it by roughly 0.04 eV. No positive state was found to be stable in the gap.", "Counting from the valence-band top, the study from r²SCAN+rVV10's energies, in HSE06's gap of 1.0 eV, has (0/−1) shallow, about 0.04 eV from the valence-band top by a hydrogen-like model.", "At a charge of −1, it has 4 Te at 2.61 Å, where Si had 4 Te at 2.55 Å."]}, "run_times": {"this_property": ["Our DFT code, r²SCAN DFPT permittivity and Born charges with their ground state (8 atoms, 200 k-points, further k-points of its own for the field's response): 10 min on 16 vCPUs (Intel Xeon).", "Our DFT code, RPA@r²SCAN dielectric matrix at one q-point with its ground state (8 atoms, 4 k-points, 926 empty bands, 150 eV screening cutoff): 18 s on 16 vCPUs (AMD EPYC).", "Our DFT code, DD-RSH-CAM single point (8 atoms, 75 k-points): 75 s on 16 vCPUs (AMD EPYC).", "Our DFT code, DD-RSH-CAM's screened stand-in single point with band energies (8 atoms, 75 k-points, bands at 2 k-points): 1.7 min on 16 vCPUs (AMD EPYC).", "Our DFT code, r²SCAN single point, 2 runs (8 atoms): 7 s (4×4×4 k-mesh) and 31 s (200 k-points) on 4 vCPUs (Intel Xeon).", "Our DFT code, r²SCAN single point with band energies, 3 runs (8 atoms): from 6 s (5×5×5 k-mesh, bands at 3 k-points) to 46 s (5×5×5 k-mesh, bands at 97 k-points) on 4 vCPUs, summing to 63 s.", "Our DFT code, HSE06 single point with band energies (8 atoms, 75 k-points, bands at 2 k-points): 2.1 min on 16 vCPUs (AMD EPYC).", "Our DFT code, HSE06 single point (8 atoms, 75 k-points): 58 s on 16 vCPUs (AMD EPYC).", "Our DFT code, r²SCAN DFPT permittivity and Born charges with their ground state (8 atoms, 4×4×4 k-mesh): 3.7 min on 16 vCPUs (AMD EPYC).", "Our DFT code, r²SCAN DFPT Γ-point phonons with their ground state (8 atoms, 4×4×4 k-mesh): 13 min on 16 vCPUs (AMD EPYC).", "pydefect, finite-size charge corrections, 8 runs: 2 to 3 s each on 4 vCPUs (AMD EPYC), summing to 17 s.", "Its runs, timed or not, include those on the perfect crystal, and the semilocal search for the defect's structures."]}}